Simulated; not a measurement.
{"fragment": "PF3", "formula": "PF3", "face": "Mo₃Si(110)", "about": "Part of a network of reactions for the thermal atomic layer deposition of Mo3Si on itself. The slab was cut from the crystal at rev-vdW-DF2's lattice (a = 4.891 Å), and is 6.7 Å thick, with its lowest 44% of atoms held and Si outermost. In rev-vdW-DF2 it had the lowest surface energy of 15 endings of 5 low-index faces that aren't polar, each in its smallest cell, at chemical potentials midway between those of the film's equilibria with its two neighbouring solids. In rev-vdW-DF2's tests of this slab with Cl, CO and an adatom, a finer k-mesh than the energies' moved an energy of adsorption by up to 0.008 eV (0.5%), a wider cell (where the site was the same) by 0.005 eV (0.3%), and more held layers by 0.05 eV (3.1%), where the percentages are of those energies' mean size.", "method": "Plane-wave PAW DFT. rev-vdW-DF2 made the structures and vibrations, from starts that learned potentials proposed, and r²SCAN+rVV10, optB88-vdW and RPBE are single points on those structures. optB88-vdW is close kin to rev-vdW-DF2, so their agreement shows little, and RPBE has no dispersion, so it binds large fragments too weakly. A star marks what is adsorbed. Each fragment is alone in its cell on a clean face, where a film that grows is crowded and rough. Energies are electronic, with no zero-point energy unless they say so. The slab is Mo48Si24, with its lowest 32 atoms held, in a cell of 1.35 nm² by 22.5 Å, with a dipole correction. Its k-mesh is 2×2 shifted for structures and 3×3 shifted for energies, which are extrapolated from a Gaussian smearing of 0.2 eV. Each energy had a search for lower electronic states. rev-vdW-DF2's also tested for a magnet, and the other methods have spin only where it found one. Free molecules and solids were relaxed in rev-vdW-DF2 too, in cells and meshes of their own, and each method has one cutoff for them and the slab. Atoms count as bonded within 1.22 times the sum of their covalent radii plus 0.1 Å, and hollows of different stacking aren't told apart. Wavenumbers are with the slab held still, so by the reduced mass the stretch of a bond to one of its atoms is too low, by up to about half where that atom is much the lighter.", "search": "The learned potential PET-MAD relaxed 112 starts, which were made by docking it at random sites. It then tried 64 changes to the lowest. Another learned potential relaxed 144 more starts. DFT relaxed 3 of the proposed structures.", "known_errors": ["Against 9 binding energies of H, O and small molecules on Ru, Rh and Ir, derived from measurements, the mean absolute error was 0.33 eV (29% of the mean size) in rev-vdW-DF2, 0.49 (43%) in r²SCAN+rVV10, 0.33 (29%) in optB88-vdW and 0.29 (25%) in RPBE. In rev-vdW-DF2, all of them were too strong. RPBE's error is mostly that of NH₃ and two alkanes, which it binds too weakly or not at all. In rev-vdW-DF2, 7 differences between them of over 0.2 eV (0.61 on average) were 25% off, and 100% had the right sign. So rev-vdW-DF2 missed our pass mark (0.2 eV and 25%, with differences under 50% off and 85% right in sign). Trends between faces are barely tested. No measured case had a halogen, a precursor or a large ligand, or was on Mo or a compound.", "A random 75 early fragments were searched again, about three times as hard and from another seed. In rev-vdW-DF2 that found a state over 0.1 eV lower (3% of a mean formation energy) in 6 of them, by at most 0.8 eV. The larger ones among them had had about 50 to 65 starts on PET-MAD, where later ones have 112."], "first_starts_that_became_something_else_on_PET-MAD": {"PF2* + F*": 38, "PF* + 2 F*": 2}, "adsorption_energy_eV": {"reaction": "PF3(g) → PF3*", "rev-vdW-DF2": -1.44, "r²SCAN+rVV10": -1.68, "optB88-vdW": -1.43, "RPBE": -0.87, "range": "0.81 eV, 60% of their mean size (0.25 eV without RPBE)", "signs": "agree"}, "formation_energy_eV": {"reaction": "3 HF(g) + PH3(g) → PF3* + 3 H2(g)", "rev-vdW-DF2": -2.84, "r²SCAN+rVV10": -3.08, "optB88-vdW": -2.97, "RPBE": -1.88, "range": "1.20 eV, 45% of their mean size (0.24 eV without RPBE)", "signs": "agree"}, "desorption": {"about": "Whole, by detailed balance with an ideal gas, assuming that every collision sticks with no barrier, on 15 sites a nm². It may react sooner. The adsorbate's atoms vibrate harmonically on a rigid slab, with imaginary modes and those under 50 cm⁻¹ raised to that, which understates the entropy of what is loosely bound.", "°C": [200, 300, 400], "rev-vdW-DF2_zero_point_change_on_adsorbing_eV": 0.05, "free_energy_of_adsorption_at_10_Pa_eV": {"rev-vdW-DF2": [-0.16, 0.08, 0.33], "r²SCAN+rVV10": [-0.4, -0.16, 0.09], "optB88-vdW": [-0.16, 0.09, 0.34], "RPBE": [0.41, 0.66, 0.9]}, "log10_rate_constant_per_s": {"rev-vdW-DF2": [2.2, 4.6, 6.3], "r²SCAN+rVV10": [-0.4, 2.5, 4.5], "optB88-vdW": [2.3, 4.7, 6.4], "RPBE": [8.3, 9.7, 10.6], "range": [8.7, 7.2, 6.1], "range_without_RPBE": [2.7, 2.2, 1.9]}}, "in_rev-vdW-DF2": {"bonded": "P to 1 Mo", "bonds_to_the_slab_Å": {"P2–Mo(s)": [2.37]}, "own_bonds_Å": {"F1–P2": 1.58, "P2–F3": 1.58, "P2–F4": 1.58}, "bader_charge_e": -0.21, "bader_charges_e": {"F1": -0.81, "P2": 2.2, "F3": -0.8, "F4": -0.81}, "work_function_eV": {"clean": 4.7, "with_it": 4.93}, "d_band_centre_of_the_bonded_atoms_when_clean_eV": -0.28, "largest_move_of_a_slab_atom_Å": 0.18, "wavenumbers_cm-1": "41 42 57 175 196 198 343 355 479 797 798 806", "structure_Å": "F1 0.00 0.00 2.78; P2 -1.34 0.14 1.95; F3 -2.16 -1.00 2.69; F4 -1.93 1.36 2.78; Mo(s) -1.35 0.13 -0.42"}, "run_times": ["a search for a fragment's poses with the learned potential PET-MAD (76 atoms): 489 s on 16 vCPUs (AMD EPYC).", "relaxations with a learned potential, and not DFT (76 atoms): 25 s on one shared H100.", "rev-vdW-DF2 relaxation of a slab, 4 runs (72 to 76 atoms): 31 to 119 s each on 16 vCPUs (AMD EPYC).", "rev-vdW-DF2 single point on a slab, with a search for lower electronic states, 3 runs (72 to 76 atoms): 19 to 356 s each on 16 vCPUs (AMD EPYC).", "r²SCAN+rVV10 single point on a slab, with a search for lower electronic states, 2 runs (72 to 76 atoms): 95 to 224 s each on 16 vCPUs (AMD EPYC).", "optB88-vdW single point on a slab, with a search for lower electronic states, 2 runs (72 to 76 atoms): 30 to 58 s each on 16 vCPUs (AMD EPYC).", "RPBE single point on a slab, with a search for lower electronic states, 2 runs (72 to 76 atoms): 39 to 54 s each on 16 vCPUs (AMD EPYC).", "rev-vdW-DF2 force constants of an adsorbate by finite differences in the DFT code (76 atoms): 279 s on 16 vCPUs (AMD EPYC)."]}